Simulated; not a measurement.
{"what": "Modifying a surface, as before an etch: added F, on Ru(0001), with a quarter layer of O in hcp hollows (2×2)", "coverage": "12 F atoms in the cell, which is 11.9 per nm², or 3/4 for each (1×1) cell of the unreconstructed face", "series": "The coverage changes, through 4, 8, 12, 16 and 24 in the cell.", "method": "Plane-wave PAW DFT in our DFT code, with a smooth cutoff centred on 570 eV, a shifted 3×3 mesh, a dipole correction, and Gaussian smearing of 0.2 eV, extrapolated to zero. Slabs and gases were relaxed in r²SCAN+rVV10. RPBE and rev-vdW-DF2 are single points on the r²SCAN+rVV10 structures and lattice, and of those only rev-vdW-DF2 has dispersion. The cell keeps the untreated lattice, so a modified layer can be strained. Energies have no zero-point, thermal or spin–orbit terms, and none is a barrier. Each slab's energy had a search for lower electronic states, spin-polarised ones included. Each gas is the lowest of a few shapes, in each functional's own lowest spin, which needn't be the measured ground state.", "starting_surface": "Ru₆₄O₄, over 100.8 Å². The slab was cut from the bulk crystal, with 4 atomic layers. The lowest 2 are held at the bulk's places.", "search": "Basin hopping with short anneals, on the learned potentials PET-MAD-XS and PET-MAD-S (1.6), which have no spin, tried 17,420 structures, with the added atoms on the surface, in its bonds and beneath it. From the lowest, 200 more were tried on another learned potential. The lowest structures with other added elements were also tried here, first on a learned potential. The surface's own atoms could move, but none was added or lost. A structure didn't count if a molecule had come off, if two like added atoms had bonded, if one lay among the held atoms, or if it stood over 6 Å above the starting top. DFT calculated 20 of them and relaxed 8, with PET-MAD-S choosing the optimiser's steps. DFT ranked them without spin, apart from the few that had a search for lower states, and then tried 12 of the others again with spin. The lowest in this cell needn't be the real surface's form, nor one that it can reach.", "known_errors": "This kind's check against measurements passed for structures, and missed for energies and levels. In r²SCAN+rVV10, 25 bond lengths of adatoms on metals, Si and Ge were off by a mean 1.3% (0.03 Å), and the commonest site was right in all 30 layers, though for I on Ni(100) the lowest structure was a rebuilt one, and not the measured overlayer. It overbound H, O, Cl and I on metals by a mean 12% of the bond to the free atom (0.41 eV in 14 cases, against a mark of 8%), and by 28% in the four with a halogen. On those 14, rev-vdW-DF2 erred by 12% and RPBE by 5%. They take the lowest calculated coverage, which can be below the measured one. In r²SCAN+rVV10, eight changes of a work function, ionisation energy or electron affinity were off by a mean 38% (0.51 eV, against a mark of 25%), and 11 of 12 measured signs were right. The largest error was 87% (2.6 eV), for O on diamond, where the search found a rebuilt layer that the real surface needn't have. Against nine measured enthalpies of reactions among main-group gases, the bare electronic energies were off by a mean 2% (0.16 eV) in r²SCAN+rVV10, 8% in RPBE, 5% in rev-vdW-DF2 and 2% in HSE06. Against four of tungsten's fluorides, which also lack spin–orbit coupling, r²SCAN+rVV10 overbound by a mean 7% (0.9 eV). Removal energies haven't been checked against measurements, and aren't etch rates. They can jump by several eV between coverages, with how well the hole heals. Of about 1,600 whose remaining atoms another calculation also reached, a fifth were over 10% lower with the rest in its lowest known form. RPBE's removal energies can be far below the others'. In one test each on Si, TiN and HfO₂, relaxing the slabs in RPBE at its own volume raised them by 1, 5 and 19% (up to 0.65 eV), which closed under a fifth of that difference. A second search, twice as hard and from another seed, ended over 0.05 eV a cell above or below the first in 3 of 78 plain overlayers, and in 33 of 76 rebuilt layers. Those 33 differed by a median 3% of the mean reaction energy (0.04 eV), and four by over 10%. On the same structures and one k-point, VASP differed from our DFT code by a mean 0.7% in both 173 reaction energies (0.01 eV) and 100 removal energies (0.03 eV). Lower structures can still have been missed. A rebuilt layer's shift of levels depends on the structure that its search ended in, which all the methods share. In 76 such layers a second search moved it by a mean 22% (0.24 eV) in r²SCAN+rVV10, and by up to 2 eV, with a change of sign. It moved 78 plain overlayers' shifts by a mean 4%, and seven of those by 0.05 to 0.5 eV.", "lowest_structure_in_r²SCAN+rVV10": "Back bonds broken in the cell: 11. Added atoms that lie beneath a neighbour: 2. The starting surface's adsorbed O counts among its own atoms, so an O's hop to another site also breaks back bonds. Atoms other than H, N, O, S and halogens that lie over 1.2 Å from the starting places that they best match: 1 Ru (up to 6.9 Å; 1 lifted by over 1.5 Å, and at most 3.2). New bonds among the surface's own atoms: 1 Ru–O.", "reaction_energies_eV (negative is downhill)": [{"reaction": "1/2 F₂(g) → F(surface)", "mean_from_the_starting_surface": {"r²SCAN+rVV10": -2.81, "RPBE": -2.28, "rev-vdW-DF2": -2.57}, "methods_on_its_sign": "they agree", "mean_from_8_to_12_in_the_cell": {"r²SCAN+rVV10": -2.14, "RPBE": -1.8, "rev-vdW-DF2": -1.92}}, {"reaction": "F(g) → F(surface)", "mean_from_the_starting_surface": {"r²SCAN+rVV10": -3.67, "RPBE": -3.26, "rev-vdW-DF2": -3.75}, "methods_on_its_sign": "they agree"}, {"reaction": "HF(g) → F(surface) + 1/2 H₂(g)", "mean_from_the_starting_surface": {"r²SCAN+rVV10": 0.0, "RPBE": 0.42, "rev-vdW-DF2": 0.14}, "methods_on_its_sign": "too near zero to tell"}], "taking_off_an_atom": {"about": "The energy to take one atom of the surface into the gas, alone or with ligands from within 5 Å. PET-MAD-S ranked up to 12 unlike atoms that have enough within that reach, mostly with only their own and the nearest others, and DFT relaxed what the easiest of those left behind. That had no further search, so each value is an upper bound on its reaction's energy in this cell. A lone atom was taken from a modified site. Bonds and moves are net changes, since a like atom can drop into the hole. Only these products were tried.", "from_this_surface": [{"leaves_as": "RuF₃(g)", "its_unpaired_electrons_in_r²SCAN+rVV10": 3, "energy_eV": {"r²SCAN+rVV10": 4.21, "RPBE": 2.71, "rev-vdW-DF2": 3.87}, "methods_on_the_sign": "they agree", "bonds_cut": {"Ru–O": 1, "Ru–F": 2}, "its_ligands": "It had 3 of its 3 ligands already.", "atoms_tried": 10, "largest_move_of_the_rest_Å": 0.18}, {"leaves_as": "RuO₂F₂(g)", "its_unpaired_electrons_in_r²SCAN+rVV10": 0, "energy_eV": {"r²SCAN+rVV10": 6.19, "RPBE": 3.67, "rev-vdW-DF2": 5.58}, "methods_on_the_sign": "they agree", "bonds_cut": {"Ru–O": 5, "Ru–Ru": 9, "Ru–F": 1}, "net_bonds_gained_by_the_rest": {"Ru–Ru": 1, "Ru–F": 2}, "its_ligands": "It had 1 of its 4 ligands, and took 3 from other atoms.", "atoms_tried": 8, "largest_move_of_the_rest_Å": 1.91}, {"leaves_as": "RuOF₄(g)", "its_unpaired_electrons_in_r²SCAN+rVV10": 0, "energy_eV": {"r²SCAN+rVV10": 3.18, "RPBE": 1.0, "rev-vdW-DF2": 2.42}, "methods_on_the_sign": "they agree", "bonds_cut": {"Ru–O": 1, "Ru–F": 2}, "net_bonds_gained_by_the_rest": {"Ru–F": 2}, "its_ligands": "It had 5 of its 5 ligands already.", "atoms_tried": 10, "largest_move_of_the_rest_Å": 1.63}], "from_the_starting_surface": [{"leaves_as": "Ru(g)", "its_unpaired_electrons_in_r²SCAN+rVV10": 4, "energy_eV": {"r²SCAN+rVV10": 7.67, "RPBE": 6.69, "rev-vdW-DF2": 8.07}, "methods_on_the_sign": "they agree", "bonds_cut": {"Ru–Ru": 9}, "atoms_tried": 2, "largest_move_of_the_rest_Å": 0.06}]}, "the_modified_layer": {"about": "All in r²SCAN+rVV10, as means over each group. For the surface's own atoms, two numbers are the values before and after the modification. Bonds are judged by distance. A back bond joins two of the starting surface's atoms, other than H and terminal groups, and counts as broken once it's 25% longer or another atom has gone into it. ICOHP (more negative for a stronger covalent bond, and not a bond energy) and the bond order ICOBI come from our DFT code's own, still provisional projection, and compare only between bonds of the same elements. Bader's charges are left out where their basins are in doubt. Löwdin's depend on the projection, and show only trends.", "added_atoms": [{"atoms": "6 F, bonded to 1 Ru", "height_over_those_Å": 1.45, "Bader_charge_e": -0.52, "Löwdin_charge_e": -0.41, "F–Ru": {"length_Å": 1.859, "range_Å": [1.82, 1.89], "ICOHP_eV": -4.61, "ICOBI": 0.61}}, {"atoms": "3 F, bonded to 2 Ru", "height_over_those_Å": 1.55, "Bader_charge_e": -0.58, "Löwdin_charge_e": -0.46, "F–Ru": {"length_Å": 2.054, "ICOHP_eV": -2.37, "ICOBI": 0.27}}, {"atoms": "2 F, bonded to 2 Ru, with at least one of those over 0.6 Å above it", "height_over_those_Å": 0.44, "Bader_charge_e": -0.62, "Löwdin_charge_e": -0.48, "F–Ru": {"length_Å": 2.031, "ICOHP_eV": -2.63, "ICOBI": 0.29}}, {"atoms": "1 F, bonded to 3 Ru", "height_over_those_Å": 1.62, "Bader_charge_e": -0.58, "Löwdin_charge_e": -0.47, "F–Ru": {"length_Å": 2.188, "ICOHP_eV": -1.52, "ICOBI": 0.18}}], "lowest_and_highest_added_atom_over_the_starting_top_Å": [0.38, 3.04], "mean_distance_to_the_nearest_like_added_atom_Å": {"F": 2.79}, "the_surface's_atoms": [{"atoms": "14 Ru, bonded to 1 F of the added atoms", "rise_Å": -0.03, "Bader_charge_e": [0.19, 0.48], "change_of_Löwdin_charge_e": 0.23, "back_bonds_an_atom": {"before": 9.8, "kept": 9.2, "broken": 0.6}, "kept_back_bonds": {"to": "O, Ru", "length_Å": [2.619, 2.613], "ICOHP_eV": [-1.63, -1.61], "ICOBI": [0.343, 0.343]}}, {"atoms": "1 lifted Ru, bonded to 5 F of the added atoms", "rise_Å": 3.24, "Bader_charge_e": [-0.01, 2.41], "change_of_Löwdin_charge_e": 1.85, "size_of_the_Hirshfeld_moment_μB": [0, 1.81], "back_bonds_an_atom": {"before": 9.0, "kept": 0.0, "broken": 9.0, "new": {"O": 1.0}}}], "broken_back_bonds_in_the_cell": 11, "the_cell's_net_and_summed_absolute_moments_μB": {"after": [2.15, 3.7]}}, "levels_eV": {"work_function_before_and_after": {"r²SCAN+rVV10": [5.29, 7.82], "RPBE": [5.0, 7.38], "rev-vdW-DF2": [5.44, 7.73]}, "its_change": {"r²SCAN+rVV10": 2.53, "RPBE": 2.38, "rev-vdW-DF2": 2.29}}, "other_structures": {"others_that_r²SCAN+rVV10_relaxed_to_within_0.01_to_0.2_eV_a_cell": 2, "some_with_other_sites_or_bonds (which needn't be the next lowest)": [{"r²SCAN+rVV10_energy_above_this_one_eV_a_cell": 0.35, "added_atoms": "4 F bonded to 2 Ru; 3 F bonded to 1 Ru; 3 F bonded to 2 Ru, with at least one of those over 0.6 Å above it; 2 F bonded to 3 Ru. Broken bonds of the surface's own: 12. New ones: 3."}, {"r²SCAN+rVV10_energy_above_this_one_eV_a_cell": 2.24, "added_atoms": "12 F bonded to 2 Ru. Broken bonds of the surface's own: 0."}]}, "structure": {"about": "Relaxed in r²SCAN+rVV10, in Cartesian Å, and without its 32 deepest atoms.", "cell": [[10.788, 0.0, 0.0], [-5.394, 9.343, 0.0], [0.0, 0.0, 27.0]], "added": ["F 1.20 2.25 12.54", "F 5.29 9.31 12.51", "F 9.36 2.26 12.51", "F 1.36 0.78 10.34", "F 0.01 3.12 10.34", "F 7.99 3.19 10.17", "F 2.80 3.17 10.17", "F 5.41 7.66 10.16", "F 5.39 4.67 9.95", "F 0.00 5.85 9.89", "F -1.67 8.75 9.89", "F 1.63 8.73 9.88"], "others": ["Ru -0.12 1.49 11.51", "O 9.52 0.82 10.21", "O 5.39 1.60 9.42", "O -2.73 6.21 9.42", "O 2.72 6.21 9.42", "Ru 9.45 0.79 8.35", "Ru 2.68 7.86 8.35", "Ru 6.80 0.73 8.35", "Ru 1.27 5.42 8.34", "Ru 3.99 0.73 8.34", "Ru -1.28 5.43 8.34", "Ru -2.68 7.86 8.34", "Ru 5.39 3.21 8.33", "Ru 6.66 5.41 8.33", "Ru 4.12 5.41 8.33", "Ru 1.36 0.78 8.29", "Ru 0.00 3.13 8.29", "Ru 2.67 3.10 8.28", "Ru 8.11 3.10 8.28", "Ru 5.39 7.81 8.28", "Ru 5.39 1.55 6.27", "Ru 2.69 6.23 6.27", "Ru -2.70 6.23 6.26", "Ru -4.05 8.56 6.25", "Ru 4.05 3.89 6.25", "Ru -1.35 3.89 6.25", "Ru 5.39 6.22 6.25", "Ru 2.70 1.56 6.25", "Ru -0.01 1.55 6.25", "Ru 6.74 3.90 6.25", "Ru 1.35 3.90 6.25", "Ru 0.00 6.24 6.25", "Ru 1.34 8.56 6.25", "Ru -1.33 8.56 6.25", "Ru 4.04 8.57 6.24", "Ru 8.09 1.55 6.24"]}, "run_times": ["r²SCAN+rVV10 relaxation of the starting surface in our DFT code, with other functionals' single points (68 atoms): 2,077 s on 16 vCPUs (AMD EPYC).", "r²SCAN+rVV10 relaxations of a gas in our DFT code, with other functionals' single points, 8 runs (1 to 6 atoms): 29 to 8,310 s each on 8 vCPUs (AMD EPYC, Intel Xeon).", "r²SCAN+rVV10 relaxations with the treatment undone, in our DFT code (68 atoms): 100 s on 32 vCPUs (AMD EPYC).", "r²SCAN+rVV10 relaxations of the surfaces that products leave behind, in our DFT code, with other functionals' single points, 2 runs (67 to 75 atoms): 899 to 4,699 s each on 32 vCPUs (AMD EPYC).", "basin hopping on the learned potentials PET-MAD-XS and PET-MAD-S (1.6), 2 runs (80 atoms): 1,584 to 1,742 s each on 16 vCPUs (AMD EPYC).", "random changes to structures, with no calculation: 4 s on 4 vCPUs (AMD EPYC).", "relaxations with a learned potential, and not DFT, 2 runs (80 atoms): 2 to 29 s each on one shared H100.", "r²SCAN+rVV10 relaxations of a coverage's candidates in our DFT code, with other functionals' single points, 2 runs (80 atoms): 3,937 to 18,429 s each on 32 vCPUs (AMD EPYC, Intel Xeon).", "a look for atoms to remove, on the learned potential PET-MAD-S (1.6): 86 s on 32 vCPUs (AMD EPYC 9755)."]}